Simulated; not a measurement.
{"material": "amorphous SiO₂/largely crystalline HfO₂ with an oxide layer of 50% Li and 50% P", "family": "dipole layers between amorphous silica and largely crystalline hafnia", "design": {"dopant": "Li", "codopant": "P", "share": 50}, "added_cations_1e14_per_cm2": {"Li": 3.63, "P": 3.63}, "method": "Learned potentials made this structure. NEP89 quenched the two films, and PET-MAD relaxed them, and then, with every mass set to 25 u, melted the middle of the stack at 5000 K, held it at 3200 K for 4.5 ps, cooled it to 1400 K in 9 ps and then to 100 K, and relaxed it. r²SCAN at 500 eV (PAW, Γ point, dipole correction) then relaxed it for up to 12 steps, towards 0.12 eV/Å. Atoms tagged 0 stayed where the potentials put them, and those tagged 2 moved as one body. The undoped stacks' and crystalline oxides' values were calculated beforehand in the DFT code, with the same PAW files. A threshold shift is the vacuum step of a blank, which is the same stack with a layer of HfO₂, less this stack's. In trials with P alone, no chain of bonds joined the silica to the hafnia in 3 of 16 cells. The shift of such a cell is that of two separate faces with the oxide between them, and not of a bonded gate stack.", "check_against_measurements": "This method missed its check: for six elements, differences between mean shifts were 0.32 V off, where 0.25 was allowed and predicting no change gives 0.44. That supports a large change's direction, and not its size. The other quantities are unchecked. No measured shift was compared for Li. No measured shift was compared for P.", "limits": "There is no silicon channel, gate metal or fixed charge, and the layer was put at the interface by hand. The potentials have no explicit long-range electrostatics. PET-MAD's energies favour large dipoles more than r²SCAN's do, so it probably exaggerates differences between layers. The slab's free faces can set its gap. The melt's height is fixed by an assumed volume for each oxide, which the added thickness mostly repeats.", "note": "This is one small glass. Its step scatters from glass to glass by 0.6 to 1.2 V, depending on the layer, so only the mean of many is a prediction. A state's shares are as the DFT code divides it among the atoms, and another division would give other shares.", "zero_of_the_shifts": "The blank only adds HfO₂ to HfO₂, which should shift nothing, yet its vacuum step lies 0.26 ± 0.05 V from that of the stack with no layer, for an unknown cause. So the zero of these shifts is unsure by about that much, and those from the blank were mostly more negative than the measured ones.", "threshold_shift_of_all_cells_V": {"mean": -0.717, "standard_error": 0.1, "cells": 127, "mean_from_the_stack_with_no_layer": -0.445}, "r2SCAN": {"vacuum_step_hafnia_less_silica_eV": -1.111, "slab_gap_eV": 4.522, "highest_filled_state_shares": {"O": 0.96, "Si": 0.0, "Hf": 0.02, "Li": 0.0, "P": 0.01}, "lowest_empty_state_shares": {"O": 0.4, "Si": 0.0, "Hf": 0.6, "Li": 0.0, "P": 0.0}, "threshold_shift_V": -0.812, "largest_force_left_eV_per_angstrom": 0.105, "dopants": {"Li": {"effective_coordination_number": 2.71, "oxygen_bond_angstrom": 1.966, "share_of_its_oxygens_on_Si": 0.11, "share_of_its_oxygens_on_Hf": 0.44}, "P": {"effective_coordination_number": 3.88, "oxygen_bond_angstrom": 1.543, "share_of_its_oxygens_on_Si": 0.12, "share_of_its_oxygens_on_Hf": 0.62}}, "Si_O_Si_bridges": 47, "oxygens_on_one_Si": 2, "O_O_bonds": 0}, "structure_from_the_learned_potentials": {"cell_angstrom": [10.5, 10.5, 29.0], "elements": "O O O O O Si O Si O O O O Si O Si O Si O Si O O O O Si O Si Si Si O Si O O O Si O Si Si O Si Si O O Si O O Si O Si O O O O O O O Si Si O O O O Si O O O O O O Si O O Si O O O O Hf O Hf Hf Hf Hf O O O O O O O Hf O O O O O O Hf O Hf Hf O O O O O O Hf O O O O Hf O Hf O O O Hf O Hf O O O O Hf O O O O O Hf Hf Hf O O Hf Hf O O Hf O Hf Hf Hf O O O O Li Li O O Li O P Li O P O P O P O O", "tags": "11101000101010011001111111101001000111111101001000110011101000000100001011211122222121222121112122121111212211212121222222112212221211111211211211111111111111111111", "positions_angstrom": [[4.074, 2.148, 10.155], [2.535, 7.926, 10.13], [5.686, 6.458, 11.753], [7.817, 4.798, 8.07], [10.425, 4.113, 12.208], [1.522, 1.25, 6.32], [5.402, 3.393, 7.814], [4.64, 0.647, 6.451], [6.449, 9.819, 13.149], [2.52, 8.545, 5.5], [3.924, 4.61, 9.864], [1.077, 5.396, 6.8], [4.391, 0.662, 9.569], [9.558, 6.74, 8.032], [8.636, 4.002, 6.914], [9.522, 1.016, 9.476], [2.833, 7.988, 11.742], [3.071, 0.876, 6.206], [10.462, 2.067, 8.673], [4.083, 8.887, 12.244], [1.587, 8.576, 12.609], [7.443, 6.598, 9.78], [4.426, 0.811, 13.487], [9.673, 5.429, 11.663], [0.194, 1.473, 11.844], [0.025, 8.448, 12.216], [5.039, 10.189, 12.426], [1.106, 8.886, 6.217], [8.13, 5.596, 12.16], [4.436, 5.568, 5.819], [0.708, 10.421, 5.757], [0.645, 2.999, 9.807], [4.964, 9.688, 5.817], [10.241, 6.297, 6.612], [1.336, 2.779, 5.714], [7.943, 9.468, 12.621], [4.483, 5.75, 12.539], [8.322, 0.304, 11.754], [3.711, 3.466, 11.021], [9.735, 0.436, 10.982], [3.095, 6.419, 12.063], [9.625, 5.177, 10.066], [2.011, 4.146, 6.346], [10.369, 9.437, 10.91], [1.316, 8.785, 7.844], [4.153, 4.334, 8.298], [2.3, 3.181, 11.75], [5.995, 3.208, 6.289], [0.04, 7.7, 5.834], [4.352, 5.691, 7.439], [10.369, 6.857, 11.946], [9.421, 9.043, 13.283], [7.597, 3.036, 6.184], [9.241, 5.176, 5.945], [3.057, 10.256, 9.374], [0.747, 2.951, 11.41], [7.207, 6.699, 11.374], [9.753, 3.099, 7.655], [7.672, 8.188, 11.69], [5.626, 4.54, 5.424], [3.855, 8.33, 7.739], [4.02, 8.399, 6.109], [4.667, 7.1, 5.373], [5.421, 1.825, 5.685], [1.115, 1.322, 7.865], [5.28, 0.126, 10.852], [2.792, 3.655, 7.7], [5.012, 0.698, 8.035], [2.661, 8.774, 8.761], [3.067, 4.83, 5.305], [4.543, 4.143, 12.268], [8.626, 5.834, 9.0], [4.208, 5.42, 18.203], [5.826, 2.912, 19.809], [2.285, 1.957, 23.694], [5.834, 5.458, 20.059], [4.038, 9.366, 19.55], [4.548, 4.307, 15.621], [7.535, 8.354, 23.267], [2.283, 5.768, 22.172], [0.534, 8.355, 23.27], [0.535, 3.104, 23.269], [7.535, 6.881, 21.879], [9.191, 0.232, 19.985], [0.534, 9.606, 21.685], [2.309, 0.238, 20.074], [0.535, 1.633, 21.88], [5.786, 7.209, 23.693], [0.535, 4.356, 21.687], [5.824, 6.718, 18.367], [9.282, 9.648, 23.64], [5.94, 8.195, 19.792], [2.396, 5.51, 20.001], [7.493, 8.746, 15.216], [9.284, 1.957, 23.693], [9.423, 2.94, 19.304], [4.035, 8.354, 23.27], [7.534, 1.632, 21.879], [5.653, 1.484, 18.302], [5.784, 5.768, 22.171], [7.504, 5.485, 18.098], [1.07, 3.547, 15.184], [9.454, 8.204, 19.306], [3.016, 6.3, 16.089], [2.284, 7.208, 23.695], [2.025, 8.322, 19.234], [5.784, 0.519, 22.169], [9.284, 7.207, 23.695], [5.653, 0.235, 20.038], [4.179, 7.96, 18.098], [4.032, 4.354, 21.688], [0.485, 9.572, 19.585], [7.534, 9.605, 21.683], [2.598, 6.65, 18.154], [4.032, 9.604, 21.686], [3.921, 0.244, 18.118], [2.282, 9.649, 23.643], [2.284, 0.519, 22.17], [0.535, 6.882, 21.88], [9.284, 0.519, 22.168], [5.784, 1.958, 23.694], [5.784, 4.4, 23.645], [7.275, 0.211, 18.179], [9.297, 5.412, 19.983], [7.534, 3.104, 23.27], [4.035, 1.632, 21.88], [0.691, 5.952, 18.257], [4.034, 6.88, 21.883], [7.532, 4.355, 21.686], [2.281, 4.399, 23.646], [7.59, 4.002, 19.488], [9.285, 5.768, 22.17], [7.6, 9.325, 19.565], [0.561, 0.561, 18.19], [7.33, 2.678, 17.795], [2.342, 1.564, 18.427], [4.088, 4.049, 19.64], [9.284, 4.397, 23.643], [2.218, 2.949, 19.886], [9.005, 1.317, 17.971], [5.785, 9.65, 23.643], [0.585, 4.274, 19.552], [9.278, 6.482, 18.008], [4.035, 3.103, 23.271], [9.506, 7.607, 16.339], [4.291, 9.645, 15.363], [9.118, 10.016, 16.732], [9.718, 4.712, 16.652], [5.664, 8.426, 15.301], [1.094, 1.586, 14.844], [9.813, 2.219, 16.294], [4.599, 6.234, 14.082], [6.01, 3.176, 15.906], [3.992, 2.751, 18.035], [8.414, 8.713, 16.378], [2.966, 3.287, 15.585], [1.1, 3.319, 17.655], [4.248, 0.62, 15.139], [5.37, 1.389, 15.911], [0.139, 3.542, 16.373], [5.553, 6.585, 16.248], [4.394, 5.81, 15.59], [2.902, 1.328, 15.455], [7.54, 8.125, 17.671]]}, "structure_after_r2SCAN": {"cell_angstrom": [10.5, 10.5, 29.0], "elements": "O O O O O Si O Si O O O O Si O Si O Si O Si O O O O Si O Si Si Si O Si O O O Si O Si Si O Si Si O O Si O O Si O Si O O O O O O O Si Si O O O O Si O O O O O O Si O O Si O O O O Hf O Hf Hf Hf Hf O O O O O O O Hf O O O O O O Hf O Hf Hf O O O O O O Hf O O O O Hf O Hf O O O Hf O Hf O O O O Hf O O O O O Hf Hf Hf O O Hf Hf O O Hf O Hf Hf Hf O O O O Li Li O O Li O P Li O P O P O P O O", "tags": "11101000101010011001111111101001000111111101001000110011101000000100001011211122222121222121112122121111212211212121222222112212221211111211211211111111111111111111", "positions_angstrom": [[4.046, 2.1, 10.085], [2.548, 7.838, 10.082], [5.672, 6.353, 11.64], [7.817, 4.798, 8.07], [10.403, 4.048, 12.204], [1.522, 1.25, 6.32], [5.402, 3.393, 7.814], [4.64, 0.647, 6.451], [6.527, 9.786, 13.122], [2.52, 8.545, 5.5], [3.862, 4.584, 9.851], [1.077, 5.396, 6.8], [4.397, 0.618, 9.559], [9.558, 6.74, 8.032], [8.636, 4.002, 6.914], [9.531, 0.974, 9.426], [2.885, 7.848, 11.684], [3.071, 0.876, 6.206], [10.462, 2.067, 8.673], [4.209, 8.673, 12.091], [1.656, 8.503, 12.546], [7.446, 6.601, 9.757], [4.329, 0.412, 13.53], [9.672, 5.374, 11.653], [0.206, 1.378, 11.797], [0.084, 8.387, 12.154], [5.094, 9.997, 12.37], [1.106, 8.886, 6.217], [8.123, 5.527, 12.129], [4.436, 5.568, 5.819], [0.708, 10.421, 5.757], [0.624, 2.98, 9.825], [4.964, 9.688, 5.817], [10.241, 6.297, 6.612], [1.336, 2.779, 5.714], [7.998, 9.398, 12.565], [4.524, 5.575, 12.431], [8.342, 0.205, 11.648], [3.675, 3.388, 10.958], [9.766, 0.356, 10.908], [3.116, 6.286, 12.071], [9.619, 5.153, 10.053], [2.011, 4.146, 6.346], [10.421, 9.36, 10.834], [1.316, 8.785, 7.844], [4.153, 4.334, 8.298], [2.294, 3.109, 11.736], [5.995, 3.208, 6.289], [0.04, 7.7, 5.834], [4.352, 5.691, 7.439], [10.387, 6.798, 11.93], [9.495, 9.027, 13.212], [7.597, 3.036, 6.184], [9.241, 5.176, 5.945], [3.051, 10.228, 9.397], [0.734, 2.881, 11.43], [7.204, 6.63, 11.349], [9.753, 3.099, 7.655], [7.673, 8.105, 11.69], [5.626, 4.54, 5.424], [3.855, 8.33, 7.739], [4.02, 8.399, 6.109], [4.667, 7.1, 5.373], [5.421, 1.825, 5.685], [1.115, 1.322, 7.865], [5.285, 0.093, 10.846], [2.792, 3.655, 7.7], [5.012, 0.698, 8.035], [2.661, 8.774, 8.761], [3.067, 4.83, 5.305], [4.607, 3.98, 12.146], [8.626, 5.834, 9.0], [4.53, 4.438, 17.952], [6.181, 1.917, 19.569], [2.639, 0.909, 23.417], [6.188, 4.436, 19.79], [4.379, 8.4, 19.294], [4.782, 3.543, 15.157], [7.888, 7.307, 22.99], [2.637, 4.72, 21.895], [0.888, 7.308, 22.993], [0.888, 2.056, 22.992], [7.889, 5.834, 21.602], [9.544, -0.776, 19.708], [0.888, 8.558, 21.408], [2.658, -0.749, 19.766], [0.889, 0.585, 21.602], [6.139, 6.162, 23.416], [0.889, 3.308, 21.41], [6.15, 5.736, 18.15], [9.636, 8.601, 23.364], [6.3, 7.193, 19.562], [2.723, 4.496, 19.743], [7.616, 7.9, 14.954], [9.637, 0.909, 23.416], [9.787, 1.939, 18.998], [4.389, 7.306, 22.993], [7.887, 0.584, 21.602], [6.021, 0.532, 18.067], [6.137, 4.72, 21.894], [7.838, 4.533, 17.833], [1.301, 2.64, 14.821], [9.806, 7.233, 18.941], [3.257, 5.408, 15.922], [2.638, 6.16, 23.418], [2.353, 7.33, 19.027], [6.137, -0.529, 21.892], [9.638, 6.16, 23.418], [6.029, -0.782, 19.768], [4.499, 6.977, 17.888], [4.386, 3.306, 21.411], [0.835, 8.604, 19.305], [7.888, 8.557, 21.406], [2.904, 5.674, 17.98], [4.386, 8.556, 21.409], [4.31, -0.735, 17.851], [2.636, 8.602, 23.366], [2.637, -0.529, 21.893], [0.888, 5.834, 21.603], [9.638, -0.528, 21.891], [6.138, 0.911, 23.417], [6.137, 3.352, 23.368], [7.631, -0.74, 17.909], [9.631, 4.398, 19.702], [7.888, 2.056, 22.993], [4.388, 0.584, 21.603], [1.0, 4.983, 17.978], [4.388, 5.833, 21.606], [7.886, 3.307, 21.409], [2.635, 3.351, 23.369], [7.938, 3.026, 19.212], [9.638, 4.721, 21.894], [7.932, 8.343, 19.277], [0.895, -0.427, 17.88], [7.68, 1.729, 17.527], [2.706, 0.572, 18.02], [4.414, 3.043, 19.367], [9.637, 3.35, 23.366], [2.531, 1.951, 19.52], [9.359, 0.326, 17.672], [6.138, 8.602, 23.366], [0.91, 3.263, 19.256], [9.602, 5.515, 17.652], [4.388, 2.056, 22.994], [9.631, 6.606, 15.936], [4.442, 8.918, 15.078], [9.4, 9.026, 16.404], [9.997, 3.755, 16.357], [5.768, 7.595, 15.124], [1.288, 0.642, 14.717], [10.148, 1.255, 15.988], [4.769, 5.823, 14.003], [6.215, 2.391, 15.679], [4.37, 1.796, 17.775], [8.602, 7.769, 16.064], [3.148, 2.571, 15.387], [1.441, 2.4, 17.292], [4.389, -0.098, 15.094], [5.598, 0.588, 15.766], [0.433, 2.606, 16.058], [5.848, 5.667, 16.062], [4.642, 5.03, 15.364], [3.059, 0.507, 15.674], [7.792, 7.201, 17.389]]}, "run_times": ["melt and quench of 2 cells with the learned potential PET-MAD, 64 runs (164 atoms): 2,331 to 5,961 s each on 4 vCPUs (AMD EPYC, Intel Xeon).", "r²SCAN relaxation, 128 runs (164 atoms): 110 to 1,378 s each on 16 vCPUs (AMD EPYC, Intel Xeon).", "HSE06 single point, 4 runs (164 atoms): 411 to 694 s each on 16 vCPUs (AMD EPYC, Intel Xeon)."]}